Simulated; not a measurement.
{"formula": "Sr2FeReO6", "space_group": "C2/m", "property": "Raman spectrum", "method": {"name": "harmonic modes at Γ, from force constants by displacements in r²SCAN+U", "program": "The DFT code, with our own scripts for the modes and their symmetries", "known_error": "In our tests on 8 metals, half of 23 measured Raman lines were met within 2.1%, but three were 13 to 15% off."}, "notes": ["Only a few kinds of bond are examined in naming a mode's motion, so it may also stretch others.", "The lines' areas aren't calculated.", "Scattering by magnons is left out.", "The k-points can move a metal's low modes far: in our tests a denser mesh raised one by half in one metal, and made a large imaginary one real in another.", "Wavevectors q are in the reciprocal axes of the conventional cell.", "The values leave out spin–orbit coupling.", "The remaining notes are on the crystal's structure and ground state.", "The magnetic orders were compared without spin–orbit coupling, which is strong on Re, and can change which is lowest.", "r²SCAN+U can choose the wrong magnetic order, or give one to a crystal that really has none.", "With a U, an order of the d orbitals can distort a crystal far more than it really does."], "caution": "Some of these results are doubtful; see the notes after them.", "structure": {"cell": {"a": 7.812, "b": 8.083, "c": 5.539, "beta": 134.62}, "sites": [["Sr", "4g", 0, 0.2487, 0], ["Fe", "2c", 0, 0, 0.5], ["Re", "2d", 0, 0.5, 0.5], ["O", "4h", 0, 0.2622, 0.5], ["O", "4i", 0.2148, 0, 0.4181], ["O", "4i", 0.3042, 0, 0.026]], "relaxed_in": "r²SCAN+U (U = 2.5 eV on Fe)", "starting_structure": "a calculated one from the Materials Project"}, "values": {"lines_allowed_by_symmetry": 12, "strongest_line_cm-1": null, "strongest_line_percent_of_area": null, "strongest_line_efficiency_1e-9_per_cm_per_sr": null, "total_efficiency_1e-9_per_cm_per_sr": null, "lines": [{"frequency_cm-1": 38, "symmetry": "Bg", "kinetic_energy_and_motion": "O 92%"}, {"frequency_cm-1": 49, "symmetry": "Bg", "kinetic_energy_and_motion": "O 93%"}, {"frequency_cm-1": 135, "symmetry": "Bg", "kinetic_energy_and_motion": "Sr 92%"}, {"frequency_cm-1": 139, "symmetry": "Bg", "kinetic_energy_and_motion": "Sr 92%"}, {"frequency_cm-1": 140, "symmetry": "Ag", "kinetic_energy_and_motion": "Sr 100%"}, {"frequency_cm-1": 182, "symmetry": "Ag", "kinetic_energy_and_motion": "O 100%"}, {"frequency_cm-1": 393, "symmetry": "Bg", "kinetic_energy_and_motion": "O 100%"}, {"frequency_cm-1": 401, "symmetry": "Bg", "kinetic_energy_and_motion": "O 100%"}, {"frequency_cm-1": 414, "symmetry": "Ag", "kinetic_energy_and_motion": "O 100%"}, {"frequency_cm-1": 527, "symmetry": "Ag", "kinetic_energy_and_motion": "O 100%; stretches Re–O and Fe–O"}, {"frequency_cm-1": 597, "symmetry": "Ag", "kinetic_energy_and_motion": "O 100%; stretches Re–O and Fe–O"}, {"frequency_cm-1": 741, "symmetry": "Ag", "kinetic_energy_and_motion": "O 100%; stretches Re–O and Fe–O"}], "optical_modes_by_where_symmetry_allows_them": {"Raman": "6Ag + 6Bg", "infrared": "5Au + 10Bu"}}, "ground_state": {"method": "r²SCAN+U", "program": "dft", "energy_above_hull_meV_per_atom": 0, "magnetic_order": "ferrimagnetic"}, "notes_on_the_results": {"notes": ["In r²SCAN+U the crystal has no gap, so any laser would be in resonance.", "Its harmonic spectrum, by frozen waves, has a mode of 231i cm⁻¹ at q = (1, 0, 1/2), so the crystal may distort at 0 K, and all of this is for the undistorted structure. r²SCAN can invent an imaginary mode in a magnetic metal: in our test it gave a stable ferromagnet (hcp Co) a large one, in two programs.", "The remaining notes are on the crystal's structure and ground state.", "The crystal's relaxation began in space group I4/m with 10 atoms in the primitive cell, and didn't keep that symmetry.", "The crystal comes out as a metal with its U, which suits insulators: a U favours moments, and an order of charges or orbitals that would open a gap can be missed."]}, "run_times": {"this_property": ["r²SCAN+U finite-difference Γ-point phonons with their ground state (10 atoms, 9×9×9 k-mesh, spin-polarised): 34 min on 16 vCPUs (Intel Xeon)."]}}